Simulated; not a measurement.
{"formula": "Pb2P3O10", "space_group": "Cm", "property": "orbital make-up of the electronic states", "method": {"name": "r²SCAN, with Löwdin's projections of the states", "program": "our DFT code", "known_error": "In our tests on 61 crystals, our DFT code and VASP agreed within 0.05 eV on a centre and 1 point on a share nine times in ten, but another choice of orbitals often changes a share by 10 to 60% of itself, and typically moves a centre by 0.1 eV, or by 0.3 for an early metal's d and 0.7 for a metal's p."}, "notes": ["Our DFT code projects the states on free atoms' orbitals, made orthogonal by Löwdin's method, and our own script averages over energy, so counts and shares are approximate.", "A shell's centre is the mean energy of the middle 80% of its filled states, over all its element's atoms, and its marks are the means around their 10% and 90% points. Its count includes its share of the bonds, so a formally empty shell has one too.", "What a shell has below the lowest energy that is counted, as in the 2s bands of N, O and F, is left out, so its count can be short.", "Energies are from the Fermi level, and states are counted down to −12 eV, or −17 for Pb 6s. A shell may have gaps between its marks, so its centre is a mean and needn't be a level. Weight in a distant band can pull a mark far out, and the centre too.", "Densities of states are of both spins, and are converged to about 5%, except beside narrow peaks and in dips. Those at the Fermi level are averaged over about 0.1 eV, so beside a steep edge they take in its tail.", "The rest of the states lies in shells that aren't named, such as most elements' outer s, or in no orbital, as between the atoms.", "These states are calculated without spin–orbit coupling, which would split Pb 6p."], "values": {"filled_shells": {"Pb 6s": {"electrons_per_atom": 1.8, "centre_eV": -4.89, "lower_mark_eV": -7.7, "upper_mark_eV": -0.3}, "Pb 6p": {"electrons_per_atom": 0.8, "centre_eV": -3.99, "lower_mark_eV": -6.7, "upper_mark_eV": -1.6}, "P 3p": {"electrons_per_atom": 1.1, "centre_eV": -5.58, "lower_mark_eV": -9.7, "upper_mark_eV": -2.5}, "O 2p": {"electrons_per_atom": 5.0, "centre_eV": -3.12, "lower_mark_eV": -7.0, "upper_mark_eV": -0.8}}, "states_at_the_fermi_level_per_eV_per_atom": 0.32, "mean_states_per_eV_per_atom_in_ranges_from_the_fermi_level": {"−1.5 to 0 eV": 0.62, "−0.3 to 0 eV": 0.35, "0 to 0.3 eV": 0.22, "0 to 1.5 eV": 0.045}, "shares_at_the_fermi_level_percent": {"O 2p": 67, "Pb 6s": 26, "Pb 6p": 2, "P 3p": 1, "the rest": 3}, "states_at_the_fermi_level_per_eV_per_atom_of_its_element": {"Pb 6s": 0.63, "Pb 6p": 0.055, "P 3p": 0.021, "O 2p": 0.32}}, "structure": {"cell": {"a": 5.536, "b": 14.834, "c": 4.914, "beta": 98.26}, "sites": [["Pb", "4b", 0, 0.1473, 0], ["P", "2a", 0.4526, 0, 0.7524], ["P", "4b", 0.0789, 0.3405, 0.4602], ["O", "2a", 0.2585, 0, 0.9393], ["O", "2a", 0.7163, 0, 0.873], ["O", "4b", 0.1558, 0.2831, 0.7176], ["O", "4b", 0.2976, 0.3886, 0.3776], ["O", "4b", 0.3929, 0.0839, 0.5512], ["O", "4b", 0.4148, 0.2079, 0.231]], "relaxed_in": "r²SCAN", "starting_structure": "a calculated one from the Materials Project"}, "ground_state": {"method": "r²SCAN", "program": "our DFT code", "energy_above_hull_meV_per_atom": 64, "magnetic_order": "none"}, "notes_on_the_results": {"notes": ["Within 1.5 eV of the Fermi level the density of states, per eV and atom and averaged over about 0.1 eV, is highest (0.97) at −1.05 eV. It stays above half of that from −1.43 to −0.63 eV. Within 1.5 eV of the Fermi level it is lowest (0.000) at the upper end of that range."]}, "run_times": {"this_property": ["Our DFT code, r²SCAN single point with density of states (15 atoms, 7×7×7 k-mesh, 2,366-point k-mesh for the density of states): 93 s on 16 vCPUs (AMD EPYC)."]}}